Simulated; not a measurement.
{"formula": "Zr2NiAl3", "space_group": "P6_3/mmc", "property": "magnetic ground state among collinear orders", "method": {"name": "r²SCAN", "program": "dft", "known_error": "On metals with no moment on V to Ni or in an f shell in our tests, it told rightly whether a magnet has a net moment or is an antiferromagnet in 4 of 7, gave moments to 7 of 18 that have no magnetic order, and made weak magnets' moments several times too large. Its competing phases and elements may have used any of our builds. Put on one zero, their energies agreed within 0.13 meV per atom in nine of ten, but about one magnetic run in fifty ended in another state."}, "notes": ["The moments are spins alone, and a site's is that within a sphere whose radius is about 0.4 of its atom's shortest bond.", "Moments that are too large can reverse the polarisation's sign, as they do in iron.", "In our tests r²SCAN made most magnetic metals' net moments too large, a few by over half. A weak moment can be several times too large, and even a large one may not be real."], "caution": "Some of these results are doubtful; see the notes after them.", "values": {"magnetic_order": "ferromagnetic", "kind_of_order_is_decided_in_this_method": true, "net_moment_μB_per_formula_unit": 1.7, "magnetisation_T": 0.2, "site_moments_μB": {"Zr": 0.48, "Ni": 0.18}, "spin_polarisation_at_fermi_level_percent": -44, "list_of_orders": [{"order": "parallel spins", "energy_meV_per_magnetic_atom": 0}, {"order": "spins opposed in all of the Zr–Zr pairs at 3.03 Å (0.2 μB on Zr)", "energy_meV_per_magnetic_atom": 22}, {"order": "no moments", "energy_meV_per_magnetic_atom": 27}]}, "structure": {"cell": {"a": 5.287, "c": 8.205}, "sites": [["Zr", "4f", "1/3", "2/3", 0.0656], ["Ni", "2a", 0, 0, 0], ["Al", "6h", 0.8339, 0.6678, 0.25]], "relaxed_in": "r²SCAN", "starting_structure": "a calculated one from the Alexandria database"}, "ground_state": {"method": "r²SCAN", "program": "dft", "energy_above_hull_meV_per_atom": 9}, "notes_on_the_results": {"notes": ["By their coarse meshes of k-points, the list's energies can be several meV off.", "The polarisation is averaged over about 0.1 eV, and is negative since it favours the minority spin.", "This is the lowest state found from 14 collinear starts. The list's distances and energies, per Zr, are from rougher runs with fewer k-points, on the structure relaxed from parallel spins. With the two compared states relaxed and with the full k-points, the best other state lies 21 meV per Zr higher."]}}